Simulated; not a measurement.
{"title": "On δ-ZnCl₂(100), one Zn atom takes 2 N₂H₄", "sort": "ligand addition", "process": "A model of a step in thermal atomic layer etching. Materials and reagents are varied systematically, so this pair needn't be a known or workable etch.", "surface": "δ-ZnCl₂(100). The reacting atom is one of the top Zn atoms, chosen for its low coordination. It starts with 4 Cl as neighbours, of which no Cl is terminal.", "notation": "Each energy is that of its equation's right side less the left, so it's negative where energy is released. What isn't in square brackets is a gas.", "series": [{"series": "On chlorides, heavier halides and chlorinated surfaces, a metal atom takes 2 N₂H₄", "what_changes": "the surface", "here": "δ-ZnCl₂(100)"}, {"series": "On δ-ZnCl₂(100), one Zn atom takes 2 of a neutral base", "what_changes": "the ligand", "here": "N₂H₄"}, {"series": "On δ-ZnCl₂(100), one Zn atom takes one N₂H₄ after another", "what_changes": "their number", "here": 2}], "method": {"slab": "The slab was cut from the crystal, at r²SCAN+rVV10's lattice, as a stoichiometric and nonpolar one whose ending the learned potential PET-MAD chose. Both its sides were relaxed in r²SCAN+rVV10 before its lowest atoms were held. For this record DFT relaxed all but the 25 held atoms of the slab's 72 (Zn₂₄Cl₄₈), in a periodic cell of 14.26 by 14.26 Å at 64° (1.82 nm²) that is 30 Å high.", "dft": "Plane-wave PAW DFT in our DFT code, with a cutoff of 570 eV (around which the plane waves fade out), the Γ point alone, Gaussian smearing of 0.02 eV and a dipole correction. Each gas is one molecule in a box, at the same cutoff. Structures were converged on r²SCAN+rVV10's own forces, to 0.03 eV/Å unless a doubt says otherwise, by our optimiser, in which a learned potential only chooses the next point. Each energy is then a single point with a search for lower electronic states, magnetic ones included. The values in HSE06-D3(BJ), rev-vdW-DF2, RPBE and ωB97M-V are such single points on r²SCAN+rVV10's structures, and not those methods' own minima or saddles. RPBE has no dispersion term, so can put a state that dispersion binds, as it does a large adsorbed molecule, far too high.", "search": "Each changed surface was searched with the potential PET-MAD-S 1.6, learned from r²SCAN without spin, with D3(BJ) added, in 144 to 960 relaxations from random starts, short hot dynamics, ligands placed anew and hops of anions. Only forms in which every ligand is whole and bonded to the reacting atom, and no other metal atom has moved by over 1.6 Å, were counted. Those counts include a deeper search, from new starts and with more moves of anions, for the surface with 2 N₂H₄ on its Zn atom and the surface without its Zn atom and 2 Cl. The vacancy was also searched without the limit on moves. Molecules' shapes and spins were searched with the learned potential OrbMol-v2. DFT relaxed the lowest one or few of each, and its own lowest is given. A lower form may exist.", "crystal": "The bulk crystal is ZnCl₂ in the space group Pna2_1, relaxed in r²SCAN+rVV10, with a 4×3×4 mesh of k-points."}, "known_errors": ["This sort of step hasn't been checked against measurements on surfaces.", "A search with twice the effort and another seed led DFT to a form of one of the changed surfaces over 0.1 eV lower in 11 of 46 repeated cases (by up to 1.33 eV). Those repeats were made without any deeper search. On halides, slabs with 1.5 to 2.1 times the atoms changed 12 cases' energies by 0.076 eV on average (2.1% of their mean size), and by at most 0.22. VASP, on the same structures and where it found the same total moments, changed 26 cases' energies by 0.035 eV on average (1.3% of their mean size), and by at most 0.18. A finer k-mesh changed 24 cases' energies by 0.007 eV on average (0.2% of their mean size), and by at most 0.08.", "With two or more ligands on the atom, one search alone can miss a far lower form. ", "Molecules and crystals passed our check of the changes between like cases, against measured or tabulated enthalpies, which include the vibrations that these energies lack. r²SCAN+rVV10's mean errors, with their shares of the enthalpies' mean size, were 0.17 eV (5%) for 19 sublimations of halides, 0.10 eV (9%) for 13 gaseous dimers and adducts, 0.31 eV (33%) for 9 gas reactions that each exchange two to four F for Cl (half of it from InF₃ alone) and 0.33 eV (35%) for 4 reactions that form gaseous acetylacetonates. In the first two groups its values mostly lie above the enthalpies. On r²SCAN+rVV10's structures the four shares were 4, 8, 50 and 52% in HSE06-D3(BJ); 11, 10, 39 and 46% in rev-vdW-DF2; 43, 42, 41 and 53% in RPBE; 4, 5, 35 and 24% in ωB97M-V.", "Energies are electronic ones, extrapolated to no smearing, with no zero-point, thermal or entropy terms and no spin–orbit coupling. They hold for this slab and coverage, and the slab's size wasn't varied for this case.", "These are differences between minima. No barrier was calculated, nor any decomposition of the ligands, and each gas is the one written molecule, though some would condense or form larger ones."], "values": [{"quantity": "energy to take up the last ligand", "definition": "[the surface with 1 N₂H₄ on its Zn atom] + N₂H₄ → [the surface with 2 N₂H₄ on its Zn atom]", "eV": {"r²SCAN+rVV10": -1.41, "HSE06-D3(BJ)": -1.28, "rev-vdW-DF2": -1.33, "RPBE": -0.51, "ωB97M-V": -1.38}, "agreement": "The 4 methods with dispersion agree on the sign, and span 0.13 eV, or 9% of r²SCAN+rVV10's value. RPBE, without dispersion, has the same sign as r²SCAN+rVV10."}, {"quantity": "energy for the atom to leave with its ligands", "definition": "[the surface with 2 N₂H₄ on its Zn atom] → [the surface without its Zn atom and 2 Cl] + ZnCl₂(N₂H₄)₂", "eV": {"r²SCAN+rVV10": 2.76, "HSE06-D3(BJ)": 2.72, "rev-vdW-DF2": 2.52, "RPBE": 0.73, "ωB97M-V": 2.75}, "agreement": "The 4 methods with dispersion agree on the sign, and span 0.24 eV, or 9% of r²SCAN+rVV10's value. RPBE, without dispersion, has the same sign as r²SCAN+rVV10."}, {"quantity": "energy for the atom to leave as its plain halide", "definition": "[the starting surface] → [the surface without its Zn atom and 2 Cl] + ZnCl₂", "eV": {"r²SCAN+rVV10": 2.59, "HSE06-D3(BJ)": 2.62, "rev-vdW-DF2": 2.22, "RPBE": 1.17, "ωB97M-V": 2.52}, "agreement": "The 4 methods with dispersion agree on the sign, and span 0.40 eV, or 15% of r²SCAN+rVV10's value. RPBE, without dispersion, has the same sign as r²SCAN+rVV10."}, {"quantity": "energy of the whole removal from this site", "definition": "[the starting surface] + 2 N₂H₄ → [the surface without its Zn atom and 2 Cl] + ZnCl₂(N₂H₄)₂", "eV": {"r²SCAN+rVV10": 0.42, "HSE06-D3(BJ)": 0.62, "rev-vdW-DF2": 0.38, "RPBE": -0.06, "ωB97M-V": 0.5}, "agreement": "The 4 methods with dispersion agree on the sign, and span 0.24 eV, or 57% of r²SCAN+rVV10's value. RPBE, without dispersion, has the opposite sign to r²SCAN+rVV10."}, {"quantity": "energy of the vacancy's healing", "definition": "[the surface without its Zn atom and 2 Cl] → [the surface without its Zn atom and 2 Cl, with its other metal atoms free to change sites]", "eV": {"r²SCAN+rVV10": -0.78, "HSE06-D3(BJ)": -0.8, "rev-vdW-DF2": -0.72, "RPBE": -0.49, "ωB97M-V": -0.75}, "agreement": "The 4 methods with dispersion agree on the sign, and span 0.08 eV, or 10% of r²SCAN+rVV10's value. RPBE, without dispersion, has the same sign as r²SCAN+rVV10."}, {"quantity": "energy of the whole removal from the bulk crystal", "definition": "[one Zn atom's share of the bulk crystal] + 2 N₂H₄ → ZnCl₂(N₂H₄)₂", "eV": {"r²SCAN+rVV10": -0.55, "HSE06-D3(BJ)": -0.38, "rev-vdW-DF2": -0.54, "RPBE": -0.79, "ωB97M-V": -0.46}, "agreement": "The 4 methods with dispersion agree on the sign, and span 0.17 eV, or 31% of r²SCAN+rVV10's value. RPBE, without dispersion, has the same sign as r²SCAN+rVV10."}], "notes": ["With 2 N₂H₄, the Zn atom has moved 2.5 Å from its site, and is already partly removed.", "The energies of leaving and removal are to the vacancy at the atom's own site. Adding the energy of healing gives them once its neighbours have moved."], "states": {"about": "All of these are r²SCAN+rVV10's, unless a key names another method. An atom's number is its place in the cell, and a bonded neighbour is any atom within about 1.3 times the sum of the covalent radii. A slab's gap and edges are those of the whole thin slab at its k-points, surface states and underside included, so they aren't the material's own. Where a molecule has no bound empty level, its LUMO is a state of its box. The dipole is the whole cell's, and is positive where its positive end is on top. Numbers differ from state to state. Positions are those of the reacting atom, its ligands and their bonded neighbours, or of the atoms around a vacancy, with the vacuum along +z.", "each": [{"state": "the starting surface", "formula": "Zn₂₄Cl₄₈", "bonded_neighbours_Å": {"Zn21": "Cl45 2.27, Cl48 2.27, Cl63 2.29, Cl62 2.31"}, "bonds_that_tie_it_to_the_surface_Å": {"Zn21": [2.27, 2.27, 2.29, 2.31]}, "bader_charges_e": {"Zn21": 1.19}, "gap_eV": {"r²SCAN+rVV10": 3.82, "HSE06-D3(BJ)": 4.74}, "band_edges_from_the_vacuum_eV": {"r²SCAN+rVV10": {"highest_filled": -7.2, "lowest_empty": -3.38}, "HSE06-D3(BJ)": {"highest_filled": -7.83, "lowest_empty": -3.09}}, "dipole_e_Å": 0.49, "positions_Å": "Zn21 11.65 11.70 14.50; Cl45 13.78 12.43 14.23; Cl48 10.77 11.55 12.42; Cl62 10.35 13.33 15.52; Cl63 11.75 9.76 15.71"}, {"state": "the surface with 1 N₂H₄ on its Zn atom", "formula": "Zn₂₄N₂H₄Cl₄₈", "other_starts_relaxed_by_dft_lie_higher_by_eV": [0.08, 0.31], "bonded_neighbours_Å": {"Zn21": "N73 2.09, Cl48 2.37, Cl45 2.38, Cl63 2.40, Cl62 2.46"}, "bonds_that_tie_it_to_the_surface_Å": {"Zn21": [2.37, 2.38, 2.4, 2.46]}, "ligands'_bonds_to_metal_atoms_Å": ["N₂H₄: N73–Zn21 2.09"], "rise_from_its_starting_place_Å": 0.44, "bader_charges_e": {"Zn21": 1.21, "N73": -0.75, "sum over the ligands": 0.15}, "gap_eV": {"r²SCAN+rVV10": 3.53, "HSE06-D3(BJ)": 4.58}, "dipole_e_Å": 0.81}, {"state": "the surface with 2 N₂H₄ on its Zn atom", "formula": "Zn₂₄N₄H₈Cl₄₈", "other_starts_relaxed_by_dft_lie_higher_by_eV": [0.22, 0.25, 0.45, 0.47, 0.47, 0.53], "bonded_neighbours_Å": {"Zn21": "N79 2.06, N73 2.09, Cl45 2.14, Cl62 2.26"}, "bonds_that_tie_it_to_the_surface_Å": {"Zn21": [2.26]}, "ligands'_bonds_to_metal_atoms_Å": ["N₂H₄: N73–Zn21 2.09, N74–Zn11 2.09", "N₂H₄: N79–Zn21 2.06, N80–Zn15 2.07"], "rise_from_its_starting_place_Å": 2.0, "bader_charges_e": {"Zn21": 1.17, "N73": -0.77, "N79": -0.77, "sum over the ligands": 0.4}, "gap_eV": {"r²SCAN+rVV10": 3.81, "HSE06-D3(BJ)": 4.73}, "band_edges_from_the_vacuum_eV": {"r²SCAN+rVV10": {"highest_filled": -7.38, "lowest_empty": -3.57}, "HSE06-D3(BJ)": {"highest_filled": -8.02, "lowest_empty": -3.29}}, "dipole_e_Å": 0.32, "positions_Å": "Zn11 12.88 7.91 14.75; Zn15 13.64 14.50 13.05; Zn21 13.04 11.02 16.50; Cl45 12.45 11.31 18.55; Cl62 14.46 9.39 15.86; N73 11.34 10.29 15.55; N74 11.30 8.85 15.73; H75 10.52 10.72 15.98; H76 11.25 10.48 14.54; H77 11.37 8.68 16.73; H78 10.39 8.50 15.41; N79 13.65 12.70 15.47; N80 13.54 12.68 14.02; H81 13.07 13.48 15.78; H82 14.62 12.94 15.68; H83 14.19 11.97 13.68; H84 12.60 12.32 13.80"}, {"state": "N₂H₄", "formula": "N₂H₄", "other_starts_relaxed_by_dft_lie_higher_by_eV": [0.12], "bader_charges_e": {"N1": -0.69}}, {"state": "the surface without its Zn atom and 2 Cl", "formula": "Zn₂₃Cl₄₆", "other_starts_relaxed_by_dft_lie_higher_by_eV": [0.04, 0.05, 0.1, 0.15, 0.31], "bonded_neighbours_Å": {"Cl47": "Zn15 2.44, Zn20 2.44, Zn19 2.46", "Cl44": "Zn15 2.26, Zn16 2.30", "Zn15": "Cl40 2.25, Cl41 2.26, Cl44 2.26, Cl47 2.44", "Zn19": "Cl57 2.24, Cl51 2.25, Cl55 2.25, Cl47 2.46", "Zn16": "Cl39 2.25, Cl60 2.26, Cl44 2.30, Cl59 2.32", "Zn11": "Cl38 2.26, Cl45 2.29, Cl58 2.29, Cl35 2.30", "Cl60": "Zn16 2.26, Zn9 2.28", "Zn9": "Cl33 2.26, Cl60 2.28, Cl42 2.30, Cl56 2.31"}, "gap_eV": {"r²SCAN+rVV10": 3.77, "HSE06-D3(BJ)": 4.7}, "dipole_e_Å": 0.41, "positions_Å": "Zn9 18.07 11.44 13.93; Zn11 4.97 19.63 13.51; Zn15 12.40 14.30 13.36; Zn16 15.79 14.43 14.36; Zn19 8.75 14.84 13.84; Cl44 13.97 13.02 14.37; Cl47 10.38 13.01 13.81; Cl60 17.35 13.09 15.32"}, {"state": "ZnCl₂(N₂H₄)₂", "formula": "ZnN₄H₈Cl₂", "other_starts_relaxed_by_dft_lie_higher_by_eV": [0.04], "bonded_neighbours_Å": {"Zn1": "N4 2.10, N10 2.13, Cl2 2.16, Cl3 2.21"}, "bader_charges_e": {"Zn1": 1.17, "Cl2": -0.68, "Cl3": -0.69, "N4": -0.76, "N10": -0.74}, "homo_lumo_gap_eV": {"r²SCAN+rVV10": 5.56, "HSE06-D3(BJ)": 6.0}, "positions_Å": "Zn1 9.23 7.80 9.92; Cl2 9.46 6.39 11.52; Cl3 9.60 9.94 9.54; N4 9.85 6.98 8.08; N5 10.95 7.71 7.50; H6 9.02 6.98 7.49; H7 10.15 6.02 8.22; H8 10.88 7.67 6.49; H9 10.83 8.67 7.79; N10 7.16 7.80 9.43; N11 7.02 8.37 8.11; H12 6.79 6.85 9.41; H13 6.65 8.32 10.14; H14 6.06 8.67 7.96; H15 7.61 9.21 8.13"}, {"state": "ZnCl₂", "formula": "ZnCl₂", "bonded_neighbours_Å": {"Zn1": "Cl3 2.05, Cl2 2.05"}, "bader_charges_e": {"Zn1": 1.09, "Cl3": -0.55}}, {"state": "the surface without its Zn atom and 2 Cl, with its other metal atoms free to change sites", "formula": "Zn₂₃Cl₄₆", "other_starts_relaxed_by_dft_lie_higher_by_eV": [0.44, 0.49], "bonded_neighbours_Å": {"Zn15": "Cl60 2.26, Cl59 2.27, Cl39 2.27, Cl40 2.28", "Cl60": "Zn20 2.25, Zn15 2.26", "Cl59": "Zn15 2.27, Zn19 2.27", "Zn20": "Cl60 2.25, Cl47 2.27, Cl49 2.27, Cl46 2.28", "Zn11": "Cl43 2.25, Cl45 2.27, Cl52 2.28, Cl56 2.31", "Cl45": "Zn10 2.27, Zn11 2.27", "Zn14": "Cl48 2.27, Cl38 2.28, Cl61 2.30, Cl58 2.31", "Zn10": "Cl51 2.25, Cl32 2.26, Cl45 2.27, Cl33 2.27"}, "gap_eV": {"r²SCAN+rVV10": 3.81, "HSE06-D3(BJ)": 4.74}, "dipole_e_Å": 0.57}]}, "run_times": ["r²SCAN+rVV10 relaxation in our DFT code, with the learned potential PET-MAD choosing the steps, 21 runs (69 to 84 atoms): 26 to 476 s each on 16 vCPUs (AMD EPYC, Intel Xeon).", "r²SCAN+rVV10 single point in our DFT code, with a search for lower electronic states, 21 runs (69 to 84 atoms): 45 to 333 s each on 16 vCPUs (AMD EPYC, AMD EPYC 9755, Intel Xeon, Intel Xeon 6975P-C).", "search for low forms with the learned potential PET-MAD and D3(BJ), 7 runs (69 to 84 atoms): 640 to 3,080 s each on 16 vCPUs (AMD EPYC, Intel Xeon).", "search for low forms with the learned potential PET-MAD and D3(BJ) (72 atoms): 1,075 s on 32 vCPUs (AMD EPYC).", "rev-vdW-DF2 single point in our DFT code, with a search for lower electronic states, 5 runs (69 to 84 atoms): 39 to 107 s each on 16 vCPUs (AMD EPYC, AMD EPYC 9755, Intel Xeon).", "RPBE single point in our DFT code, with a search for lower electronic states, 5 runs (69 to 84 atoms): 20 to 76 s each on 16 vCPUs (AMD EPYC, Intel Xeon).", "HSE06-D3(BJ) single point in our DFT code, with a search for lower electronic states, 3 runs (72 to 84 atoms): 15 to 20 s each on one H100.", "ωB97M-V single point in our DFT code, with a search for lower electronic states, 2 runs (69 to 72 atoms): 34 to 36 s each on one H200.", "ωB97M-V single point in our DFT code, with a search for lower electronic states, 2 runs (78 to 84 atoms): 40 to 47 s each on one H100.", "search for a molecule's low forms with the learned potential OrbMol-v2, 3 runs (3 to 15 atoms): 17 to 71 s each on 8 vCPUs (AMD EPYC).", "r²SCAN+rVV10 relaxation of a molecule in our DFT code, with the learned potential OrbMol-v2 choosing the steps, 5 runs (3 to 15 atoms): 16 to 39 s each on 16 vCPUs (AMD EPYC, Intel Xeon).", "r²SCAN+rVV10 single point of a molecule in our DFT code, with a search for lower electronic states, 5 runs (3 to 15 atoms): 27 to 112 s each on 8 vCPUs (AMD EPYC, Intel Xeon).", "rev-vdW-DF2 single point of a molecule in our DFT code, with a search for lower electronic states, 3 runs (3 to 15 atoms): 23 to 96 s each on 8 vCPUs (AMD EPYC, Intel Xeon).", "RPBE single point of a molecule in our DFT code, with a search for lower electronic states, 3 runs (3 to 15 atoms): 10 to 57 s each on 8 vCPUs (AMD EPYC, Intel Xeon).", "HSE06-D3(BJ) single point of a molecule in our DFT code, with a search for lower electronic states, 2 runs (3 to 6 atoms): 21 to 24 s each on 8 vCPUs (AMD EPYC).", "ωB97M-V single point of a molecule in our DFT code, with a search for lower electronic states, 2 runs (3 to 6 atoms): 72 to 74 s each on 8 vCPUs (AMD EPYC).", "HSE06-D3(BJ) single point in our DFT code, with a search for lower electronic states (69 atoms): 200 s on 16 vCPUs (AMD EPYC).", "ωB97M-V single point in our DFT code, with a search for lower electronic states (69 atoms): 724 s on 16 vCPUs (AMD EPYC).", "HSE06-D3(BJ) single point of a molecule in our DFT code, with a search for lower electronic states (15 atoms): 37 s on 16 vCPUs (AMD EPYC).", "ωB97M-V single point of a molecule in our DFT code, with a search for lower electronic states (15 atoms): 81 s on 16 vCPUs (AMD EPYC).", "HSE06-D3(BJ) single point in our DFT code, with a search for lower electronic states (69 atoms): 14 s on one H200.", "r²SCAN+rVV10 single point of the bulk crystal in our DFT code, with a search for lower electronic states (12 atoms): 8 s on 16 vCPUs (AMD EPYC).", "rev-vdW-DF2 single point of the bulk crystal in our DFT code, with a search for lower electronic states (12 atoms): 7 s on 16 vCPUs (AMD EPYC).", "RPBE single point of the bulk crystal in our DFT code, with a search for lower electronic states (12 atoms): 6 s on 16 vCPUs (AMD EPYC).", "HSE06-D3(BJ) single point of the bulk crystal in our DFT code, with a search for lower electronic states (12 atoms): 15 s on one H200.", "ωB97M-V single point of the bulk crystal in our DFT code, with a search for lower electronic states (12 atoms): 20 s on one H200."]}